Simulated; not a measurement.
{"formula": "Co2F5", "space_group": "Cc", "property": "magnetic ground state among collinear orders", "method": {"name": "r²SCAN+U (U = 2.3 eV on Co)", "program": "dft", "known_error": "On oxides and halides with a U in our tests, it told rightly whether a magnet has a net moment or is an antiferromagnet in 158 of 184, missed measured ordered moments by 0.3 μB on average, and gave an order to 10 of 11 that really have none. Its competing phases and elements may have used one too. Put on one zero, their energies agreed within 0.13 meV per atom in nine of ten, but about one magnetic run in fifty ended in another state."}, "notes": ["The moments are spins alone, and a site's is that within a sphere whose radius is about 0.4 of its atom's shortest bond.", "A label such as Co2 counts that element's sites, in the structure's order.", "In our tests on five chlorides and bromides, the gap in r²SCAN with a U was up to 1.5 eV too narrow. We have tested no fluoride, whose gap may be several eV too narrow.", "With a U, an order of the d orbitals can distort a crystal far more than it really does."], "caution": "Some of these results are doubtful; see the notes after them.", "values": {"magnetic_order": "antiferromagnetic", "kind_of_order_is_decided_in_this_method": true, "net_moment_μB_per_formula_unit": 0.0, "site_moments_μB": {"Co2": [3.06, -3.06], "Co1": [2.6, -2.6], "F2": [0.12, -0.12], "F5": [0.05, -0.05], "F3": [0.15, -0.15], "F1": [0.2, -0.2]}, "list_of_orders_from_another_structure_or_filling": [{"order": "spins opposed in half of the Co–Co pairs at 3.10 Å and none at 3.44 Å", "energy_meV_per_magnetic_atom": -9.7}, {"order": "spins opposed in 1/4 of the Co–Co pairs at 3.10 Å and none at 3.44 Å", "energy_meV_per_magnetic_atom": -4.9}, {"order": "spins opposed in all of the Co–Co pairs at 3.10 Å and none at 3.44 Å", "energy_meV_per_magnetic_atom": -4.6}, {"order": "the ground state's order (spins opposed in none of the Co–Co pairs at 3.10 Å and all at 3.44 Å)", "energy_meV_per_magnetic_atom": -0.3}, {"order": "parallel spins", "energy_meV_per_magnetic_atom": 0}]}, "structure": {"cell": {"a": 4.821, "b": 9.83, "c": 7.295, "beta": 109.26}, "sites": [["Co", "4a", 0, 0.0231, 0], ["Co", "4a", 0.1394, 0.2735, 0.7813], ["F", "4a", 0.1175, 0.4146, 0.9377], ["F", "4a", 0.2308, 0.1314, 0.6499], ["F", "4a", 0.3311, 0.3265, 0.325], ["F", "4a", 0.3661, 0.1584, 0.0325], ["F", "4a", 0.4572, 0.3987, 0.7482]], "relaxed_in": "r²SCAN+U (U = 2.3 eV on Co)", "starting_structure": "a calculated one from the Open Quantum Materials Database"}, "ground_state": {"method": "r²SCAN+U", "program": "dft", "energy_above_hull_meV_per_atom": 65}, "notes_on_the_results": {"notes": ["By their coarse meshes of k-points, the list's energies can be several meV off.", "The runs in the list of orders had another structure, spin state or filling of the orbitals than the ground state, so their energies don't measure the coupling of its spins.", "The crystal's relaxation began in space group Fdd2 with 14 atoms in the primitive cell, and didn't keep that symmetry.", "Spins are parallel out to 3.12 Å, and opposed in all of the Co1–Co2 pairs at 3.50 Å and in all of the Co1–Co1 pairs at 3.68 Å. The spins form (001) layers 1.5 to 1.9 Å apart, two up and two down.", "This is the lowest state found from 11 collinear starts. The list's distances and energies, per Co, are from rougher runs with fewer k-points, on the structure to which parallel spins first relaxed. With the two compared states relaxed and with the full k-points, this state lies 28 meV per Co below parallel spins. The order that is lowest in the list was relaxed too, and ended clearly higher. The list leaves out further states, from +5.4 up. In the list, the states at −4.9, −0.3 and 0 are metals.", "This order ends lower than in the list, after a relaxation that shifts atoms by up to 0.10 Å.", "Parallel spins gain 67 meV per Co by a distortion that changes the crystal's symmetry, to which an opposed order led, and the comparison allows for that.", "The electrons with a U may settle in several states, and this is the lowest that a search found in this cell. The orbitals with a U have less symmetry than the starting structure, and the atoms were free to follow."]}}